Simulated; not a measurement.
{"formula": "Mg2Rh5ZnP2", "space_group": "P4/mbm", "property": "optical response and colour of a metal", "method": {"name": "r²SCAN", "program": "dft", "known_error": "In our tests on 21 metals, its reflectance near 633 nm missed the measured one by 4 percentage points in the median, but by 19 to 28 in copper, TiN and AuAl₂, and in an earlier test by 38 in VN."}, "notes": ["The spectrum is that of independent particles, without local fields or spin–orbit coupling. The free electrons' damping isn't calculated, but taken as 0.1 eV. The transitions between bands are smeared by 0.1 eV, and their lifetimes, which would smooth peaks and dips, are left out.", "A reflectance is a flat surface's at normal incidence, and the colour is that of its mirror reflection in daylight. They and ε are means over polarisations. The film is free-standing and has that mean ε, and the sunlight is AM1.5G. The sphere is far smaller than the wavelength, and a value for a range is a mean over photon energy.", "The lowest plasmon is taken as the first energy at which ε₁ rises through zero with an ε₂ under 2, or under 5 if that zero is sharp. The strongest peak of energy loss can lie far higher. Over 8 eV ε₁ often grazes zero, so the plasmon can be many eV wide, and another zero could have counted. Its energy hasn't been tested against measurement."], "values": {"unscreened_plasma_energy_of_free_electrons_eV": 3.42, "least_unscreened_plasma_energy_over_polarisations_eV": 2.15, "polarisation_of_plasmon_and_onset": "along c", "lowest_plasmon_eV": 19.58, "interband_onset_eV": null, "reflectance_percent": {"450 nm": 48, "550 nm": 52, "633 nm": 55, "650 nm": 55}, "permittivity_at_633_nm": {"ε1": -3.0, "ε2": 16}, "interband_ε2": {"0.5 eV": 52, "0.75 eV": 44, "1 eV": 35, "1.25 eV": 33, "1.5 eV": 23, "2 eV": 15, "3 eV": 9.6, "5 eV": 7.9}, "plasmonic_quality_−ε1/ε2_at_633_nm": 0.19, "colour_CIELAB": {"L*": 78, "a*": 0, "b*": 5, "C*": 5}, "sunlight_absorbed_by_an_opaque_piece_percent": 43, "daylight_through_a_10_nm_film_percent": 31, "width_of_hyperbolic_range_eV": 0.0, "absorption_of_a_small_sphere_in_water_um2_per_um3": {"400 to 700 nm": 20, "700 to 1350 nm": 5.3}, "mean_interband_ε2_from_800_to_2500_nm": 36}, "structure": {"cell": {"a": 9.349, "c": 3.274}, "sites": [["Mg", "4g", 0.1714, 0.6714, 0], ["Rh", "2c", 0, 0.5, 0.5], ["Rh", "8j", 0.0734, 0.2094, 0.5], ["Zn", "2a", 0, 0, 0], ["P", "4g", 0.3695, 0.8695, 0]], "relaxed_in": "r²SCAN", "starting_structure": "a calculated one from the Alexandria database"}, "ground_state": {"method": "r²SCAN", "program": "dft", "energy_above_hull_meV_per_atom": 0, "magnetic_order": "none"}, "notes_on_the_results": {"notes": ["The free electrons' plasma energy is 3.42 eV (2.1 across c and 5.1 along c). The plasmon is given for light polarised along c, where the crystal conducts best. That polarisation's ε₁ first rises through zero at 3.13 eV, but with an ε₂ of 6.8 that is too damped to count as a plasmon. The lowest zero that is sharp, or has little loss, is the plasmon at 19.58 eV.", "For light polarised along c, the ε₂ of the transitions between bands is already over 1 at 0.3 eV, the lowest energy that is looked at, so no onset is given. A clear window, in which it stays under 1 just above the plasmon, is looked for only where the plasmon lies under 5 eV.", "At 633 nm, by axis, ε is 2.9 + 16i across c and −15 + 16i along c. Depending on the polarisation, it reflects 47% across c and 72% along c, a contrast of 25 points.", "The absorption of a small sphere of it in water has no strong, clear peak between 0.5 and 5 eV, but rises to 54 μm² per μm³ by 5 eV. The sphere's plasmon needs ε₁ near −3.5 and a small ε₂.", "From 1.36 eV to 3.12 eV, ε₁ is negative for one polarisation and positive for another, and that is the widest of several such stretches. But to count as hyperbolic it has to be larger in size than ε₂ in both, and no such range is 0.05 eV wide. Within that stretch it comes nearest at 2.44 eV, where ε is 3.1 + 14i across c and −7.7 + 10i along c."]}, "run_times": {"this_property": ["r²SCAN single point with independent-particle optics (20 atoms, 224 k-points, 112-point k-mesh for the optics, 269 bands, k·p interpolation between the k-points): 7.5 min on 4 vCPUs (Intel Xeon)."]}}